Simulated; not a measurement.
{"property": "adsorption energy", "adsorbate": "Cl", "adsorbate_name": "chlorine atom", "adsorbate_formula": "Cl", "surface": "bare Ru(10-10)", "series": ["Adsorption of single atoms on bare Ru(10-10), changing the element"], "definition": "The energy of the slab with one adsorbate, less those of the relaxed clean slab and the free adsorbate, so that a negative one means binding. It has no zero-point, thermal or spin–orbit term.", "method": "Plane-wave PAW DFT, with a dipole correction and Gaussian smearing of 0.2 eV, extrapolated to none. r²SCAN+rVV10 relaxed the slabs at a cutoff of 570 eV with a Γ-centred 3×3 mesh. rev-vdW-DF2, vdW-DF2 and RPBE each relaxed the lowest structure and its references again, with no search of its own (so a looser form may be lower in it) and with the slab scaled to its own lattice, at 510 eV (570 for vdW-DF2). The free adsorbate is in a box, at Γ with 0.01 eV of smearing. The DFT code's cutoffs are the middle of a smooth edge, and its single points have its search for lower electronic states. The slab's runs have no spin, though r²SCAN+rVV10 would lower the clean one's free energy at this smearing by 0.22 eV by making it magnetic, which is probably an artefact.", "slab": "The slab was cut from the bulk crystal, with 8 atomic layers. The lowest 4 are held at the bulk's places. Its cell has 64 Ru, and one adsorbate on one side, which is 1.09 per nm².", "search": "The learned potential PET-MAD with D3 and another learned potential proposed poses from 128 starts and 8 further moves. DFT took a few steps in 4 trials, and went on to relax 2. The search didn't look for reactions with the surface or for sites beneath it, which may lie lower. Starts were put in contact, so a barrier may lie between the gas and a structure here.", "known_errors": "Against 21 measured energies of atoms, CH₃, CO and NO on late transition metals, most at a higher coverage than ours, r²SCAN+rVV10 failed our check. It missed them by 0.55 eV on average (23% of their mean), always binding too strongly, and changes between like cases by 0.14 eV (38%). The other methods' errors in the energies were 20% in rev-vdW-DF2, 8% in vdW-DF2 and 8% in RPBE. For CO and NO alone r²SCAN+rVV10's error was 51%, and it put CO on another site on 4 of 5 metals where it is measured on top. None of those adsorbates had Cl. Against the RPA on its own structures, on Cu, Ru, Mo and TiN, r²SCAN+rVV10 bound molecules more strongly by 0.42 eV on average (44%, in 38 cases), and atoms and radicals by 0.45 eV (12%, in 17). rev-vdW-DF2 did so by 21% and 13%. In 70 random cases, two searches that were at least as thorough as this one differed by over 0.05 eV in five (by up to 1.2 eV, or about 50%), and in a sixth only one of them found a minimum with the molecule whole. So a lower structure is missed in a few per cent or more. In 25 cases, 1.3 to 2 times the area moved the energy by 0.02 eV on average (1%), and 0.19 at most. On ten metallic faces two more held layers moved CO's and O's energies by 0.06 eV on average (2%), and by 0.13 at most.", "adsorption_energy_eV": {"r²SCAN+rVV10": -4.17, "rev-vdW-DF2": -4.04, "vdW-DF2": -3.49, "RPBE": -3.53}, "the_same_from_half_of_Cl2_eV": {"r²SCAN+rVV10": -2.86, "rev-vdW-DF2": -2.63, "vdW-DF2": -2.36, "RPBE": -2.23}, "in_r²SCAN+rVV10": {"geometry": {"about": "A bond here is a distance within 0.4 Å of the sum of two covalent radii, or 0.3 Å with H.", "binding": "It is bonded to 2 Ru of the surface.", "bonds_to_the_surface": {"adsorbate Cl to surface Ru": {"ang": [2.39, 2.39], "bond_index_ICOBI": [0.36, 0.36]}}, "height_of_its_lowest_Cl_over_the_outermost_Ru_ang": 2.03, "largest_move_in_the_slab_but_for_H_ang": {"Ru": 0.06}, "shortest_distance_to_its_periodic_images_ang": 10.07}, "parts_of_the_energy_eV": {"straining_the_slab": 0.07, "joining_the_two_in_those_shapes": -4.24}, "rVV10's_term_within_the_whole_eV": -0.17, "bader_charges_e": {"net_on_the_adsorbate's_atoms": -0.48, "at_its_closest_bonds_before_and_after": {"surface Ru": [-0.06, 0.12]}}, "work_function_clean_and_covered_eV": [4.83, 5.03], "d_band_centre_of_the_clean_site_from_the_fermi_level_eV": {"Ru": -1.62}, "moments_muB": {"free_adsorbate": 1.0, "clean_slab": 0.0, "slab_with_the_adsorbate": 0.0, "of_which_on_the_adsorbate_by_hirshfeld": 0.0}, "vibrations": {"about": "Harmonic and unscaled. The slab is fixed but for atoms bonded to the adsorbate (unless 6.5 or more times as heavy as their partner), so some modes are partly the slab's. The zero-point change is with all of it fixed. The adsorbed list has only modes with over 12% of their kinetic energy on the adsorbate. Modes against the surface are rough, and those under 100 cm⁻¹ aren't listed.", "adsorbed_per_cm": [297], "change_of_zero_point_energy_on_adsorption_eV": 0.03}, "other_relaxed_structures": [{"binding": "It is bonded to 4 Ru of the surface.", "closest_bonds": ["adsorbate Cl to surface Ru, 2.54 Å", "adsorbate Cl to surface Ru, 2.54 Å"], "energy_from_the_same_zero_eV": -3.83}], "structure": {"about": "In Å, from the slab's nearest atom, with z along the outward normal.", "cell_ang": [[10.788, 0.0, 0.0], [-5.394, 8.504, 0.0], [0.0, 0.0, 25.0]], "adsorbate": ["Cl 1.33 0.00 1.98"], "nearest_atoms_of_the_slab": ["Ru 0.00 0.00 0.00", "Ru 2.67 0.00 0.00", "Ru 1.33 2.15 -0.75", "Ru 1.33 -2.15 -0.75", "Ru 1.33 0.00 -2.26", "Ru -1.36 2.10 -0.73", "Ru -1.36 -2.10 -0.73", "Ru 4.03 2.10 -0.73", "Ru 4.03 -2.10 -0.73", "Ru -2.74 0.00 -0.05"]}}, "as_the_other_functionals_relaxed_it": {"rev-vdW-DF2": {"lattice_longer_by_percent": 0.5, "bond_from_its_Cl_to_Ru_ang": 2.39}, "vdW-DF2": {"lattice_longer_by_percent": 3.6, "bond_from_its_Cl_to_Ru_ang": 2.49}, "RPBE": {"lattice_longer_by_percent": 1.4, "bond_from_its_Cl_to_Ru_ang": 2.43}}, "orbital_levels_from_the_vacuum_eV": {"about": "An empty level within 1.2 eV of the vacuum is left out.", "r²SCAN+rVV10": {"free_adsorbate": {"highest_filled": -8.41, "lowest_empty": -7.13}}}, "runs_below": "They are those on the slab with its adsorbate, and any that ran out of memory. The references' had like inputs, and are left out with their warnings. The first steps were stopped after six on purpose, which the DFT code can call a failure.", "run_times": ["relaxations with a learned potential, and not DFT (65 atoms): 6 s on one shared H100.", "search for poses with the learned potential PET-MAD-S 1.6.0 and D3 (65 atoms): 223 s on 16 vCPUs (AMD EPYC).", "r²SCAN+rVV10 first steps from several poses in the DFT code (65 atoms): 1,215 s on 8 vCPUs (AMD EPYC).", "r²SCAN+rVV10 forces at displaced structures, for vibrations, in the DFT code (65 atoms): 2,293 s on 8 vCPUs (AMD EPYC).", "r²SCAN+rVV10 single point, 2 runs (65 atoms): 500 to 889 s each on 8 vCPUs (AMD EPYC).", "rev-vdW-DF2 relaxation (65 atoms): 198 s on 8 vCPUs (AMD EPYC).", "rev-vdW-DF2 single point (65 atoms): 110 s on 8 vCPUs (AMD EPYC).", "vdW-DF2 relaxation (65 atoms): 194 s on 8 vCPUs (AMD EPYC).", "vdW-DF2 single point (65 atoms): 115 s on 8 vCPUs (AMD EPYC).", "RPBE relaxation (65 atoms): 202 s on 8 vCPUs (AMD EPYC).", "RPBE single point (65 atoms): 130 s on 8 vCPUs (Intel Xeon)."]}